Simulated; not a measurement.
{"formula": "Sc3Al5O12", "space_group": "Ia-3d", "property": "band gap under pressure", "method": {"name": "r²SCAN, from cells of slightly less and more volume with the shape and atoms relaxed, at 0 K", "program": "dft", "known_error": "In our tests of r²SCAN on nine mostly stiff crystals without moments, the gap's dE/d ln V was on average 1.0 eV from the measured one and its dE/dP 7 meV per GPa, though a soft crystal's error per GPa can be many times that."}, "notes": ["The remaining notes are on the crystal's structure and ground state.", "The gap in r²SCAN is typically 20 to 30% too narrow, by our tests."], "caution": "Some of these results are doubtful; see the notes after them.", "structure": {"cell": {"a": 11.671}, "sites": [["Sc", "24c", 0.125, 0, 0.25], ["Al", "16a", 0, 0, 0], ["Al", "24d", 0.375, 0, 0.25], ["O", "96h", 0.0273, 0.0547, 0.6508]], "relaxed_in": "r²SCAN", "starting_structure": "a calculated one from the Alexandria database"}, "values": {"gap_slope_with_pressure_meV_per_GPa": 12.0, "gap_slope_with_log_volume_eV": -2.33, "least_direct_gap_slope_with_log_volume_eV": null, "hydrostatic_bulk_modulus_GPa": 194}, "ground_state": {"method": "r²SCAN", "program": "dft", "energy_above_hull_meV_per_atom": 27, "band_gap_eV": 4.53, "magnetic_order": "none"}, "notes_on_the_results": {"notes": ["With 2% less and more volume (steps of 0.02 in ln V), and the shape and atoms relaxed, the pressure changes by +4.06 and −3.72 GPa, which is a bulk modulus of 194 GPa.", "The r²SCAN gap changes by +46 meV when squeezed and by −48 meV when stretched, so dE/d ln V is −2.33 eV and dE/dP is 12.0 meV per GPa.", "The least direct gap changes by +47 meV when squeezed and by −68 meV when stretched. Those make no single slope. The squeezed side alone gives a dE/d ln V of −2.37 eV and the stretched side −3.41, and neither counts as a result."]}, "run_times": {"this_property": ["r²SCAN relaxation in a fixed cell, 3 runs (80 atoms, 4×4×4 k-mesh): from 22 s (1 step) to 59 s (4 steps) on 16 vCPUs (AMD EPYC), summing to 2.2 min.", "r²SCAN single point with band energies, 5 runs (80 atoms, 3×3×3 k-mesh, bands at 16 k-points): 20 to 23 s each on 16 vCPUs (AMD EPYC), summing to 1.8 min.", "Together these used 64 vCPU-minutes."]}}